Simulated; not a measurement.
{"formula": "Y4AsPSe2", "space_group": "P2/m", "property": "relaxed structure and formation energy", "method": {"name": "r²SCAN", "program": "dft", "known_error": "On compounds other than oxides and halides in our tests, it missed measured formation enthalpies by 0.06 eV per atom and volumes by 1.6% on average. Its competing phases and elements may have used one too. Put on one zero, their energies agreed within 0.13 meV per atom in nine of ten, but about one magnetic run in fifty ended in another state."}, "notes": ["A learned potential took the relaxation's first steps, and DFT finished it. No distortion of lower symmetry was looked for, except any that an order of spins or orbitals brings, so the crystal may be unstable against one.", "The hull is built from a list of measured and predicted phases of these elements, in the same method. Most of those were relaxed by a learned potential and then loosely by DFT, which in a few left the potential's cell as it was.", "In our tests the cohesive energies of 22 transition metals missed by 0.4 eV per atom on average, and a compound carries its elements' errors in proportion.", "The states at the Fermi level are averaged over about 0.1 eV.", "A label such as Y1 counts that element's sites, in the structure's order.", "The formation energy is relative to hcp Y (ferromagnetic in r²SCAN, unlike the real metal; the moments lower that metal by about 40 meV per Y atom), black As (not its usual form), black P (measured enthalpies usually start from red P or else from white P, which lies higher) and trigonal Se.", "Our list of phases has no other structure of this formula, so none was compared."], "values": {"formation_energy_eV_per_atom": -2.015, "energy_above_hull_meV_per_atom": 1, "cohesive_energy_eV_per_atom": 5.49, "band_gap_eV": 0.0, "states_at_fermi_level_per_eV_per_atom": 0.35, "unenhanced_sommerfeld_coefficient_mJ_per_K2_per_mol_of_atoms": 0.82, "density_g_per_cm3": 5.38, "volume_Å3_per_atom": 23.9, "magnetic_order": "none", "dimensions_of_bonding": 3, "is_polar": false, "nearest_neighbours_Å": {"Y–P": 2.79, "Y–As": 2.83, "Y–Se": 2.93}, "neighbours": {"Y1": "2 P at 2.79 Å, 1 As at 2.84 Å and 3 Se (1 at 2.93 and 2 at 2.97 Å) [YP₂AsSe₃ octahedron, angles 86 to 93°]", "Y2": "1 P at 2.79 Å, 2 As at 2.83 Å and 3 Se (2 at 2.93 and 1 at 2.97 Å) [YPAs₂Se₃ octahedron]", "As": "6 Y (4 at 2.83 and 2 at 2.84 Å)", "P": "6 Y at 2.79 Å", "Se1": "6 Y at 2.97 Å", "Se2": "6 Y at 2.93 Å"}, "shortest_distances_of_other_pairs_Å": {"Y–Y": 3.85}, "lowest_mixture_of_other_formulas": [{"formula": "Y2AsSe", "space_group": "R-3m", "share_of_atoms": 0.5, "formation_energy_eV_per_atom": -1.984, "structure_is_by_analogy": true}, {"formula": "Y2PSe", "space_group": "R-3m", "share_of_atoms": 0.5, "formation_energy_eV_per_atom": -2.048, "structure_is_by_analogy": true}], "energy_above_that_mixture_meV_per_atom": 1}, "structure": {"cell": {"a": 7.036, "b": 4.057, "c": 7.097, "beta": 109.27}, "sites": [["Y", "2m", 0.2612, 0, 0.7687], ["Y", "2n", 0.2495, 0.5, 0.2343], ["As", "1a", 0, 0, 0], ["P", "1e", 0.5, 0.5, 0], ["Se", "1f", 0, 0.5, 0.5], ["Se", "1g", 0.5, 0, 0.5]], "relaxed_in": "r²SCAN", "before_relaxation": {"source": "a calculated one from the Alexandria database", "space_group": "P2/m", "cell": {"a": 7.05, "b": 4.068, "c": 7.126, "beta": 109.28}, "sites": [["Y", "2m", 0.2622, 0, 0.7698], ["Y", "2n", 0.2502, 0.5, 0.2339], ["As", "1a", 0, 0, 0], ["P", "1e", 0.5, 0.5, 0], ["Se", "1f", 0, 0.5, 0.5], ["Se", "1g", 0.5, 0, 0.5]]}}, "notes_on_the_results": {"notes": ["Through its 1 As, 2 P and 3 Se, Y1 shares edges with 12 Y, and corners with 6 Y (Y–P/As/Se–Y 180°). Through its 2 As, 1 P and 3 Se, Y2 shares edges with 12 Y, and corners with 6 Y (Y–P/As/Se–Y 180°).", "No lower state came from starting with parallel spins."]}, "run_times": {"relaxation_and_ground_state": ["The learned potential PET-MAD, first guess at the structure, which DFT may not use (8 atoms): 12 s on 4 vCPUs (AMD EPYC).", "r²SCAN single point, 4 runs (8 atoms): from 12 s (168 k-points, light settings) to 20 s (168 k-points, spin-polarised, light settings) on 4 vCPUs (AMD EPYC), summing to 63 s.", "r²SCAN single point (8 atoms, 432 k-points): 9 s on 16 vCPUs (AMD EPYC).", "r²SCAN relaxation (8 atoms, 224 k-points, 4 steps): 10 s on 16 vCPUs (AMD EPYC).", "r²SCAN single point with band energies (8 atoms, 240 k-points, bands at 298 k-points): 13 s on 16 vCPUs (AMD EPYC).", "Together these used 14 vCPU-minutes."]}}